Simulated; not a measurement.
{"property": "XPS core-level shifts at a defect", "host": "zinc-blende GaP", "formula": "GaP", "space_group": "F-43m", "defect": "Ta on a site of Ga", "symbol": "Ta_Ga(+2)", "charge": 2, "series": ["Core-level shifts of the host's atoms around a guest on a site of Ga in zinc-blende GaP"], "method": "Every value is calculated by DFT, and not measured, in the plane-wave PAW program VASP 6.6.1. The cell has 216 sites, on a lattice from r²SCAN in our DFT code, with one mean-value k-point, a cutoff of 410 eV, a finer grid for the density than usual and the PAW files Ga_GW, P_GW and Ta_pv. The Ga that gets a hole has Ga_d_GW instead, whose d shell is in the valence, both with the hole and without, but not in the relaxation or the table of atoms. The start is the lowest state of this charge in an earlier search of many sites, shapes and spins, in r²SCAN and HSE06. Its relaxation is in the meta-GGA r²SCAN, as a closed shell. That state's bonds, charges and core levels are used to choose at most three atoms, within 5.5 Å of the defect. On that structure, r²SCAN, the screened hybrid HSE06 and the GGA PBEsol give each one's binding energy as the difference of two total energies (ΔSCF), without and with a whole core hole. Its electron leaves the cell, the valence electrons relax, and the atoms and the other core electrons are held. The hole has no spin, and there is no spin–orbit coupling. Such an energy holds a constant of the PAW file, so only its shift is given, from a reference in the same supercell. Our own code aligns each cell with the perfect one by its far atoms' core levels, and takes out the potential of a charged defect's images, as Kumagai and Oba's point charges (Phys. Rev. B 89, 195205) in the crystal's calculated static permittivity. Bader charges are from critic2, with the smooth valence density summed in the whole density's basins, so they can differ from all-electron ones. The warm-ups start from neutral atoms' density, which in a charged cell draws a harmless warning from VASP's mixer (BRMIX).", "definitions": "A positive shift is to a higher binding energy. It's that between two peaks of one sample, with one Fermi level, in the limit of few defects. A defect that moves the Fermi level also moves all the peaks together, which isn't counted. A charged defect's own potential is counted, with no screening by free carriers or by a nearby defect of the other sign. The initial-state part is from the Kohn–Sham core level in the ground state, and the screening part is the rest, which is negative where the electrons screen the hole better than at the reference. The final state is the one that an SCF with a closed shell reached, and there are no satellites, widths or intensities. Few atoms lie beside a dilute defect, so a shift doesn't show that its peak could be seen. A small v is a vacancy.", "lab_check": "This method missed its lab check, whose mark was a mean miss of 25%. On 36 shifts of a host's atom with one or two known bonds changed, r²SCAN's mean miss was 0.63 eV, or 56% of the measured shifts' mean size (59% in HSE06 and 52% in PBEsol). Of the 34 that were measured at 0.3 eV or more, it gave 33 the right sign and 1 almost no shift, but it gave the smaller shift of Si–H in silicon the wrong sign. All are lines of O, C, Si, Ge or As, so no metal's line was checked, and none was measured at a lone defect in a bulk crystal. They are of the same bond at a surface, at an interface or in a film, where its strain, screening and charge differ. Our shift was too large in 13 of the 14 where our defect was charged (mostly O–H), and too small in 15 of the 22 where it was neutral. On 6 shifts between two forms of a guest, mostly in heavily doped or implanted samples, r²SCAN's mean miss was 2.55 eV (89%), with every sign right. Most of that miss is from two shifts in SiO₂ between forms of opposite charge, which it made about 2.5 times too large.", "known_error": "In our tests in r²SCAN, a cell about twice as large moved 35 shifts at 16 charged defects by a mean 0.02 eV (1.5% of their mean size) and at most 0.08, and 12 shifts at 6 neutral ones by a mean 0.04 eV (6%) and at most 0.15, at a deep defect in silicon. A cutoff of 600 eV with harder PAW files for the light elements moved 20 shifts by a mean 0.01 eV (0.7%). Like atoms' core levels in the perfect cells differ by up to 0.04 eV, and mostly by under 0.01, so a shift of under 0.1 eV means little. Searching 47 defects again, with three times the random moves, found a state that was over 0.1 eV lower at 5 of their 154 stable charges (3%), all in oxides.", "notes": ["Ta's own line isn't given, as this defect is the reference for Ta's other forms in this crystal.", "With one k-point, atoms that should be alike beside a deep defect in silicon can differ in their places and shifts, and the most shifted of them is the one given. This host has shown the same error.", "In our tests on a few gas molecules, the frozen core of this PAW file for P made P 2p shifts about 8% larger than all-electron ΔSCF's in PySCF."], "lines": [{"line": "P 2p", "atom": "P2", "which": "the P whose bonds the defect changes most, or one of several such, which is on or near a site of its own, 2.4 Å from the nearest part of the defect", "neighbours_in_r²SCAN": "1 Ta at 2.39 Å and 3 Ga at 2.44 Å", "Bader_charge_in_r²SCAN_e": -0.93, "against": "the line of P in the perfect crystal", "shift_eV": {"r²SCAN": 0.66, "HSE06": 0.72, "PBEsol": 0.6}, "agreement_between_methods": "The three methods agree on the sign. They span 0.12 eV, or 18% of their mean size.", "parts_in_r²SCAN_eV": {"initial_state": 0.69, "screening": -0.03}, "alignment_and_images_included_in_r²SCAN_eV": 0.41, "reference_sites_in_r²SCAN": [{"neighbours": "4 Ga at 2.36 Å", "Bader_charge_e": -0.8}]}, {"line": "Ga 2p", "atom": "Ga8", "which": "of the Ga at and around the defect, the one with the largest initial-state shift, which is on or near a site of its own, 3.9 Å from the nearest part of the defect", "neighbours_in_r²SCAN": "4 P at 2.35 to 2.43 Å", "Bader_charge_in_r²SCAN_e": 0.8, "against": "the line of Ga in the perfect crystal", "shift_eV": {"r²SCAN": 0.62, "HSE06": 0.65, "PBEsol": 0.58}, "agreement_between_methods": "The three methods agree on the sign. They span 0.07 eV, or 11% of their mean size.", "parts_in_r²SCAN_eV": {"initial_state": 0.66, "screening": -0.04}, "alignment_and_images_included_in_r²SCAN_eV": 0.4, "reference_sites_in_r²SCAN": [{"neighbours": "4 P at 2.36 Å", "Bader_charge_e": 0.8}]}], "structure_in_r²SCAN": {"shape": "One Ta lies on a 4-fold site of Ga, with 4 P at 2.39 Å.", "largest_force_eV_per_Å": 0.02, "triplet_above_the_closed_shell_at_this_structure_and_k_point_eV": 0.72, "nearest_and_most_shifted_atoms": {"columns": "atom, x, y and z (Å from the defect's middle), Bader charge (e), and initial-state shift (eV; Ga 2p and P 2p) from its own site in the perfect crystal, or for one of the defect's own atoms from its reference. The initial-state shifts of Ga are rough here, with the d shell frozen, which has moved them by up to 0.6 eV, or more than their size", "rows": ["Ta1 0.000 0.000 0.000 +1.61 –", "P2 -1.378 1.379 -1.378 -0.93 +0.69", "P3 -1.393 -1.374 1.374 -0.93 +0.68", "P4 1.374 1.394 1.374 -0.93 +0.68", "P5 1.374 -1.374 -1.394 -0.93 +0.68", "Ga6 2.764 -2.764 0.041 +0.80 +0.71", "Ga7 2.764 -0.040 2.765 +0.80 +0.71", "Ga8 0.041 -2.765 2.765 +0.80 +0.71", "Ga9 -0.057 -2.766 -2.780 +0.80 +0.70", "Ga10 2.767 0.057 -2.780 +0.80 +0.70", "Ga11 2.766 2.781 -0.056 +0.80 +0.70", "Ga12 -0.057 2.781 2.766 +0.80 +0.70", "Ga13 -2.781 -2.766 -0.057 +0.80 +0.70", "Ga14 -2.780 0.057 2.767 +0.80 +0.70", "Ga15 0.043 2.779 -2.778 +0.80 +0.71", "Ga16 -2.778 2.778 0.042 +0.80 +0.71", "Ga17 -2.778 -0.042 -2.778 +0.80 +0.71"]}, "primitive_cell_Å": ["2.7260 -2.7260 0.0000", "-2.7260 0.0000 -2.7260", "2.7260 2.7260 0.0000"], "supercell_matrix": [[-3, -6, -3], [-3, 0, 3], [-3, 0, -3]], "nearest_image_Å": 16.4}, "run_times": ["r²SCAN relaxation in VASP, with core levels and a triplet's single point (216 atoms): 1,249 s on 16 vCPUs (AMD EPYC).", "r²SCAN relaxation of the perfect cell in VASP, with core levels (216 atoms): 505 s on 16 vCPUs (AMD EPYC).", "r²SCAN single point in VASP, and its Bader charges in critic2, 2 runs (216 atoms): 778 to 823 s each on 16 vCPUs (AMD EPYC, Intel Xeon).", "r²SCAN single points without a core hole and with each, in VASP, from a semilocal warm-up, 4 runs (216 atoms): 666 to 1,583 s each on 16 vCPUs (AMD EPYC, Intel Xeon).", "HSE06 single point without a core hole, in VASP, from a semilocal warm-up, 4 runs (216 atoms): 1,235 to 2,144 s each on 16 vCPUs (AMD EPYC).", "HSE06 single point with a core hole, in VASP, from a semilocal warm-up, 4 runs (216 atoms): 1,743 to 2,580 s each on 16 vCPUs (AMD EPYC).", "PBEsol single points without a core hole and with each, in VASP, from a semilocal warm-up, 4 runs (216 atoms): 366 to 698 s each on 16 vCPUs (AMD EPYC).", "PBEsol single point without a core hole, in VASP, from a semilocal warm-up (216 atoms): 176 s on 16 vCPUs (Intel Xeon)."]}